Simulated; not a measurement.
{"formula": "TiO2", "space_group": "P4_2/mnm", "property": "a dopant's or impurity's charge states, levels and formation energy", "of": {"defect": "As on Ti's site"}, "series": ["Guests on Ti's site in TiO2 (P4_2/mnm)", "As on Ti's site in different crystals"], "results": {"r²SCAN": {"method": {"name": "r²SCAN supercell at one k-point, searched from several starting structures in PBEsol, corrected for its size, and set against HSE06's band edges, with the energies of the states that are stable or nearly so from a larger supercell of 192 atoms", "program": "VASP 6.6.1 for the supercells and the alignment of the band edges, and our DFT code for the host's permittivities, gap in HSE06 and competing phases, with our own scripts for the search, the relaxations and the size correction", "known_error": "As it's run here, 16 levels of single donors were 0.12 eV from measured ones on average, or 39% of their mean depth. It gave no value for 4 more, which may be the harder ones. The tests of the method as it's run here weren't blind: the calculation, and our rules for which values count, were refined after results on those cases had been seen, though nothing was fitted to them. With earlier builds and no larger supercell, a blind test missed our pass mark on 20 donors, whose depths were 0.15 eV from measured ones on average (75% of the mean depth). Formation energies were checked only for 8 interstitial 3d metals in Si, and were 0.43 eV (16%) from measured ones on average, and mostly too low.", "formation_energies": "They are VASP's, all raised by 0.11 eV, which is our DFT code's difference from it on single points at a charge of +1, each with its own elements. That is because VASP's PAW files here are lighter."}, "values": {"host_band_gap_in_HSE06_eV": 3.38, "stable_charges": [1, -1], "transition_levels": [{"charges": "+1/-1", "above_valence_band_eV": 2.69, "below_conduction_band_eV": 0.68}], "formation_energy_with_fermi_level_at_valence_band_top_eV": {"+1": -1.99, "-1": 3.4}, "formation_energy_with_fermi_level_in_mid_gap_eV": -0.3, "growth_for_these_energies": {"favours_the_defect": "most", "chemical_potentials_from_elements_at_0_K_eV": {"Ti": -7.32}, "in_equilibrium_with": ["solid As₂O₃ from the Materials Project", "solid TiAs₂O₇ from the Materials Project"]}}, "bader_charges": {"method": "Bader's partition of r²SCAN's density in our DFT code, on VASP's structures and spins, in units of e. They are usually much smaller than formal charges.", "by_the_cell's_charge": {"+1": {"guest": 2.92, "atom_that_it_replaces": 2.38, "nearest_neighbours": [{"element": "O", "count": 6, "mean_charge": -1.22, "in_the_perfect_crystal": -1.19}]}, "−1": {"guest": 2.01, "atom_that_it_replaces": 2.38, "nearest_neighbours": [{"element": "O", "count": 6, "mean_charge": -1.17, "in_the_perfect_crystal": -1.19}]}}}, "second_code": {"method": "Our DFT code repeated the stable states in r²SCAN as single points on VASP's structures and spins, with its own PAW files and its own energies of the elements. It then searched each for a lower electronic state, with the spin free and the atoms held. The structures, the band edges, any change in a larger supercell and any hydrogen-like estimate are taken from the first calculation, so those aren't checked.", "levels_above_valence_band": {"(+1/−1)": {"VASP_eV": 2.69, "dft_eV": 2.71, "difference_as_percent_of_the_gap": 0.3}}, "formation_energy_from_the_elements_in_mid_gap": {"VASP_eV": 5.74, "dft_eV": 5.84, "difference_as_percent": 1.9}, "search_by_charge": {"+1": "It found no state more than 0.05 eV lower.", "−1": "It found no state more than 0.05 eV lower."}}}, "HSE06": {"method": {"name": "HSE06 supercell at one k-point, with the atoms relaxed from where r²SCAN left them after a search in PBEsol, and corrected for its size, with r²SCAN's changes of energy in a larger supercell of 192 atoms", "program": "Our DFT code, after the semilocal runs in VASP 6.6.1, with our own scripts for the search, the relaxations and the size correction", "known_error": "As it's run here, 19 levels of single donors were 0.10 eV from measured ones on average, or 32% of their mean depth. It gave no value for 1 more, which may be the harder ones. The tests of the method as it's run here weren't blind: the calculation, and our rules for which values count, were refined after results on those cases had been seen, though nothing was fitted to them. With an earlier build of VASP, no larger supercell and the atoms held, a blind test missed our pass mark on 20 donors, whose depths were 0.13 eV from measured ones on average (59% of the mean depth)."}, "values": {"host_band_gap_eV": 3.42, "stable_charges": [1, -1], "transition_levels": [{"charges": "+1/-1", "above_valence_band_eV": 2.87, "below_conduction_band_eV": 0.55}]}}, "DD-RSH-CAM": {"method": {"name": "DD-RSH-CAM supercell at one k-point, with the atoms relaxed from where r²SCAN left them after a search in PBEsol, and corrected for its size, with r²SCAN's changes of energy in a larger supercell of 192 atoms", "program": "Our DFT code, after the semilocal runs in VASP 6.6.1, with our own scripts for the search, the relaxations and the size correction", "known_error": "As it's run here, 20 levels of single donors were 0.15 eV from measured ones on average, or 50% of their mean depth, and mostly too deep. The tests of the method as it's run here weren't blind: the calculation, and our rules for which values count, were refined after results on those cases had been seen, though nothing was fitted to them. With an earlier build of VASP, no larger supercell and the atoms held, a blind test missed our pass mark on 17 donors, whose depths were 0.19 eV from measured ones on average (79% of the mean depth)."}, "values": {"host_band_gap_eV": 4.12, "stable_charges": [1, 0, -1], "transition_levels": [{"charges": "+1/0", "above_valence_band_eV": 3.25, "below_conduction_band_eV": 0.86}, {"charges": "0/-1", "above_valence_band_eV": 3.29, "below_conduction_band_eV": 0.83}], "capture_of_a_carrier": {"charge_before": 0, "captures": "hole", "zero_phonon_line_eV": 3.25, "relaxation_energy_eV": 1.01, "mean_phonon_energy_meV": 80, "huang_rhys_factor": 12.7, "classical_barrier_to_nonradiative_capture_eV": 1.24, "emission_peak_if_radiative_eV": 2.24, "emission_width_at_300_K_eV": 0.7}}}}, "formation_energy_from_the_elements_in_mid_gap": {"about": "The guest comes from its element at 0 K, and any atom that it replaces returns to its own, so no compound limits their chemical potentials. The Fermi level is in the middle of HSE06's gap, and each method has its own lowest charge there. The elements have r²SCAN's structures and magnetic orders in each method, but for weak moments and moves worth under 0.05 eV, and any change that r²SCAN found in a larger supercell is added in each. Unless it's noted otherwise, the r²SCAN and rev-vdW-DF2 values are VASP's, shifted by our DFT code's difference from it on single points in r²SCAN. The HSE06 value comes from the same code and supercells as its levels, with no dispersion forces. The rev-vdW-DF2 value comes from single points in VASP on r²SCAN's structures and spins, at each charge within 0.5 eV of the lowest in r²SCAN. HSE06's and rev-vdW-DF2's formation energies haven't been checked against measurements. HSE06's value rests on elemental Ti, and a hybrid is poorly suited to a metal with partly filled d bands.", "r²SCAN": {"program": "VASP, shifted towards our DFT code", "charge": 1, "energy_eV": 5.84}, "HSE06": {"program": "our DFT code", "charge": 1, "energy_eV": 5.68, "by_charge_with_fermi_level_at_valence_band_top_eV": {"+1": 3.97, "−1": 9.71}}, "rev-vdW-DF2": {"program": "VASP, shifted towards our DFT code", "charge": 1, "energy_eV": 5.65}, "agreement": {"on_the_sign": "they agree", "spread_eV": 0.19, "spread_as_percent_of_the_mean_size": 3}}, "explaining_quantities": {"about": "These are for the first supercell, and the charges that came out stable, except those whose energy is only an estimate. Each functional relaxes from the last one's structure, and stops once it's predicted to gain under 8 meV more (16 in r²SCAN, after its first step), so distances may be a few hundredths of an Å off its own minimum, or still the last one's. One k-point can split bonds that should be equal, by as much as 6% for a soft centre in a narrow gap, and so a splitting of that size doesn't show a real distortion. A guest's move off its site may be false too. Orbitals are Kohn–Sham ones at the supercell's one k-point, which misses the band edges, and count from that functional's own valence-band top with no correction for the cell's charge, so they aren't transition levels. The nearest atoms needn't all be bonded.", "host_band_edges_on_r²SCAN's_structure_with_the_mean_potentials_aligned": {"r²SCAN": {"valence_band_top_eV": 0.0, "conduction_band_bottom_eV": 2.19}, "HSE06": {"valence_band_top_eV": -0.63, "conduction_band_bottom_eV": 2.75}}, "r²SCAN": {"moments_and_shares": "within VASP's atomic spheres", "nearest_atoms_of_the_replaced_atom_Å": {"O": [1.95, 1.95, 1.95, 1.95, 1.98, 1.98]}, "by_charge": {"+1": {"nearest_atoms_Å": {"O": [1.83, 1.83, 1.83, 1.83, 1.87, 1.88]}, "guest_off_its_site_Å": 0.0, "largest_move_of_a_host_atom_Å": 0.12, "the_cell's_moment_μB": 0, "highest_filled_orbital": {"eV": -0.12, "percent_on_the_guest": 0}, "lowest_empty_orbital": {"eV": 2.33, "percent_on_the_guest": 4}}, "-1": {"no_atom_moved_in_this_functional": true, "nearest_atoms_Å": {"O": [2.01, 2.03, 2.03, 2.04, 2.04, 2.04]}, "guest_off_its_site_Å": 0.01, "largest_move_of_a_host_atom_Å": 0.1, "the_cell's_moment_μB": 0, "highest_filled_orbital": {"eV": 1.12, "percent_on_the_guest": 21}, "lowest_empty_orbital": {"eV": 2.4, "percent_on_the_guest": 0}}}}, "HSE06": {"moments_and_shares": "Hirshfeld's and Voronoi's, in our DFT code", "nearest_atoms_of_the_replaced_atom_Å": {"O": [1.94, 1.94, 1.94, 1.94, 1.99, 1.99]}, "by_charge": {"+1": {"nearest_atoms_Å": {"O": [1.83, 1.83, 1.83, 1.84, 1.89, 1.89]}, "guest_off_its_site_Å": 0.0, "largest_move_of_a_host_atom_Å": 0.12, "the_cell's_moment_μB": 0, "highest_filled_orbital": {"eV": -0.12, "percent_on_the_guest": 0}, "lowest_empty_orbital": {"eV": 3.57, "percent_on_the_guest": 4}}, "-1": {"nearest_atoms_Å": {"O": [2.04, 2.06, 2.06, 2.07, 2.07, 2.09]}, "guest_off_its_site_Å": 0.02, "largest_move_of_a_host_atom_Å": 0.13, "the_cell's_moment_μB": 0, "highest_filled_orbital": {"eV": 1.24, "percent_on_the_guest": 21}, "lowest_empty_orbital": {"eV": 3.59, "percent_on_the_guest": 0}}}}, "DD-RSH-CAM": {"moments_and_shares": "Hirshfeld's and Voronoi's, in our DFT code", "nearest_atoms_of_the_replaced_atom_Å": {"O": [1.94, 1.94, 1.94, 1.94, 1.99, 1.99]}, "by_charge": {"+1": {"nearest_atoms_Å": {"O": [1.83, 1.83, 1.83, 1.83, 1.89, 1.89]}, "guest_off_its_site_Å": 0.0, "largest_move_of_a_host_atom_Å": 0.12, "the_cell's_moment_μB": 0, "highest_filled_orbital": {"eV": -0.13, "percent_on_the_guest": 0}, "lowest_empty_orbital": {"eV": 4.24, "percent_on_the_guest": 4}}, "0": {"nearest_atoms_Å": {"O": [1.82, 1.82, 1.82, 1.82, 1.9, 1.91]}, "guest_off_its_site_Å": 0.04, "largest_move_of_a_host_atom_Å": 0.18, "the_cell's_moment_μB": 1, "moment_on_the_guest_μB": 0.02, "highest_filled_orbital": {"eV": 1.76, "percent_on_the_guest": 1}, "lowest_empty_orbital": {"eV": 4.25, "percent_on_the_guest": 4}}, "-1": {"nearest_atoms_Å": {"O": [2.04, 2.05, 2.06, 2.07, 2.07, 2.11]}, "guest_off_its_site_Å": 0.03, "largest_move_of_a_host_atom_Å": 0.14, "the_cell's_moment_μB": 0, "highest_filled_orbital": {"eV": 1.45, "percent_on_the_guest": 22}, "lowest_empty_orbital": {"eV": 4.28, "percent_on_the_guest": 0}}}}}, "structure": {"host": {"relaxed_in": "r²SCAN", "relaxed_by": "our DFT code", "cell": {"a": 4.596, "c": 2.953}, "sites": [["Ti", "2a", 0, 0, 0], ["O", "4f", 0.3046, 0.3046, 0]], "starting_structure": "a measured one from the Crystallography Open Database"}, "defect_in_r²SCAN": {"supercell_vectors_Å": [[9.193, 0.0, -2.953], [0.0, 4.596, -8.859], [4.596, 9.193, 0.0]], "the_16_nearest_atoms_from_the_guest_by_charge_Å": {"+1": [["O", 0.87, -0.86, -1.36], ["O", 0.86, -0.86, 1.37], ["O", -0.86, 0.87, -1.36], ["O", -0.86, 0.86, 1.37], ["O", -1.32, -1.32, 0.01], ["O", 1.32, 1.33, 0.0], ["Ti", 0.0, 0.0, -3.01], ["Ti", 0.0, 0.01, 3.03], ["O", 3.2, -1.4, 0.0], ["O", -3.2, 1.41, 0.0], ["O", 1.39, -3.21, 0.0], ["O", -1.4, 3.22, 0.01], ["Ti", 2.27, -2.28, -1.46], ["Ti", -2.27, 2.28, -1.45], ["Ti", -2.27, 2.28, 1.46], ["Ti", 2.28, -2.28, 1.46]], "-1": [["O", 1.42, 1.42, 0.0], ["O", -0.92, 0.91, -1.57], ["O", -0.93, 0.91, 1.56], ["O", 0.91, -0.93, 1.57], ["O", 0.92, -0.93, -1.57], ["O", -1.45, -1.45, 0.0], ["Ti", 0.0, -0.02, -2.96], ["Ti", -0.01, -0.01, 2.97], ["O", -1.4, 3.17, 0.0], ["O", 3.18, -1.39, 0.0], ["O", -3.19, 1.37, 0.0], ["O", 1.38, -3.19, 0.0], ["Ti", -2.3, 2.27, 1.47], ["Ti", -2.3, 2.28, -1.49], ["Ti", 2.29, 2.29, -1.48], ["O", 1.4, 1.39, -2.96]]}}}, "notes": {"on all the methods": ["Charges from +1 to −1 were calculated, in a supercell of 78 atoms whose images lie 9.7 Å apart. There, at one mean-value k-point, away from Γ, VASP relaxed 19 defect structures with PBEsol, and then, with r²SCAN, the best at each charge that the defect held. A relaxation stops, often at its first step in the second functional, once it is predicted to gain under 4 meV more in the first or 8 meV in the second (16 after its first step), and that gain is counted. One that runs out of steps may have up to 50 meV left. The size correction (after Kumagai and Oba) uses a static permittivity of over 200. Of the structures in PBEsol, 8 began from random distortions, at charges of +1 and −1. Where PBEsol left other forms near the best there, the lowest few were relaxed in r²SCAN too. That stage found no clearly lower state that is counted.", "Only the nearest neighbours are listed, so longer bonds may be left out.", "Every value leaves out spin–orbit coupling, which in r²SCAN hardly changes the host's gap.", "The host was relaxed with its symmetry kept. On a coarser k-mesh that both codes took, VASP's gap with the supercell's PAW files differs from our DFT code's in HSE06 by −0.077 eV (−2.3%), and in DD-RSH-CAM by −0.083 eV (−2.1%). The conduction-band bottom is set by our DFT code's gap, so depths below it from VASP's cells would change by as much against VASP's own.", "DD-RSH-CAM's share of exact exchange comes from the electronic permittivity in r²SCAN, and wasn't made self-consistent. Fitted to the screening in the random-phase approximation on r²SCAN's bands, its inverse range is 1.44 Å⁻¹.", "The search can still miss a lower structure. In 91 settled defects of a random sample, twelve further random starting structures at each charge that they held lowered the least energy at some Fermi level by over 0.1 eV in 11, in r²SCAN's first supercell. The median of those falls was 0.4 eV (17% of the gap), and the largest 1.9 eV. Counting unstable charges too, 27 of 424 states fell by over 0.1 eV. This record's values include no such further random structures.", "To scale any error here, 0.1 eV is 3% of this crystal's gap in HSE06. The tests and other runs of ours that the methods' notes cite mostly used earlier builds of the programs."], "on r²SCAN": ["Aligned by the mean electrostatic potential, HSE06's valence-band top lies 0.63 eV below r²SCAN's, and its conduction-band bottom 0.56 eV above r²SCAN's, whose gap is 2.19 eV with the supercell's settings. Unless it is said below, a deep level stays put while those edges move, so its depth changes by that edge's shift.", "With r²SCAN, VASP also relaxed the states that are stable or nearly so in a larger supercell, of 192 atoms whose images lie 13.0 Å apart, and corrected them likewise. That changed their energies by +0.02 eV at +1, −0.02 eV at 0, +0.01 eV at 0 with the electron trapped and +0.03 eV at −1. The results include those changes, while the structures and the relaxation that follows a capture are the first cell's. Any other charge takes the change of the nearest one that was repeated without a trapped carrier. Counting from the valence-band top, the first cell alone gave (+1/−1) at 2.69 eV.", "The level (+1/−1) takes more than one electron at once (negative U), and there the charge 0 lies 0.39 eV higher with its electron self-trapped (and its self-interaction taken out).", "At a charge of +1, it has 6 O at 1.83 to 1.88 Å, where Ti had 6 O at 1.95 to 1.98 Å. At a charge of −1, it has 6 O at 2.01 to 2.04 Å, where Ti had 6 O at 1.95 to 1.98 Å.", "The following capture's numbers are only for information, and aren't settled, since one of its two states is never stable. At a charge of 0 the defect can capture a hole from the valence-band top, which frees 3.09 eV. The atoms then move, by 1.3 amu^½ Å in mass-weighted distance, and give 0.57 eV to phonons, so the emission peaks at 2.51 eV. Of that relaxation, 0.26 eV is the correction for the cell's size, mostly for the ions' polarisation beyond it. The motion and its forces are only those within the cell. By the forces that set off that motion, the phonons' mean energy is 77 meV, and so the Huang–Rhys factor is 7.4. That makes the band 0.50 eV wide at half its height in the cold, and 0.52 eV at 300 K. The two states' parabolas cross 2.8 eV up, which is the classical barrier to capture without light. Any error in HSE06's gap passes into these energies. This capture is at the level (+1/0), 3.09 eV above the valence-band top and 0.29 eV below the conduction-band bottom. That isn't among the levels above, since the state at a charge of 0 misses being stable by 0.39 eV where it comes nearest. In that state the electron traps itself. 61% of its orbital is on one Ti, with 8% on another Ti nearby. The first Ti's 6 bonds to O, of 1.88 to 2.06 Å, change by between −0.05 and +0.13 Å.", "With the Fermi level at the valence-band top, the formation energy is 1.10 eV at a charge of 0. By these runs that charge is never stable.", "O₂ is taken as no richer than at 1000 K and 1 bar, and all else is at 0 K. With the Fermi level less than 1.99 eV above the valence-band top its energy is below zero, so it would form until it had pushed the Fermi level back.", "In such a compound of Ti, HSE06's gap may be too wide as well as too narrow, and the levels' depths err with it. The edges' error also passes into the formation energies of charged states, and of those with a shallow or localised carrier.", "The chemical potentials rest on energies at 0 K in r²SCAN, by our DFT code, of the elements, the host and any competing phases, each relaxed within its symmetry and searched for lower magnetic states in small cells. Those phases were picked from lists of known and predicted crystals by earlier calculations and learned potentials' estimates, so one may have been missed. Unmeasured cells that seem to be only the host with a little of the guest weren't counted."], "on HSE06": ["Our DFT code then relaxed the perfect cell and four of the defect's structures in HSE06, on the same lattice. The perfect cell's atoms moved by up to 0.02 Å, which gained 0.06 eV, and the defect's structures were given the same moves beforehand. The valence-band top and the gap of 3.42 eV are HSE06's by our DFT code for the crystal's own cell, whose atoms were relaxed likewise, but on a k-mesh and with its symmetry kept. That widened the gap by 0.04 eV.", "At each structure's end our DFT code searched for a lower electronic state, with the net spin free. The atoms were held in that search, so it can miss a state that is lower only once they have moved. For the states that count it found none more than 0.03 eV lower.", "With r²SCAN, VASP also relaxed the states that are stable or nearly so in a larger supercell, of 192 atoms whose images lie 13.0 Å apart, and corrected them likewise. That changed their energies by +0.02 eV at +1, +0.01 eV at 0 and +0.03 eV at −1. HSE06 wasn't run in that cell, and its energies at those charges are given the same changes. Any other charge takes the change of the nearest one that was repeated without a trapped carrier. Where its own electron is spread and not trapped, that state takes the change of the one without it.", "As the Fermi level rises through the gap, the defect's charge goes from +1 to −1. (+1/−1) lies 2.87 eV above the valence-band top and 0.55 eV below the conduction-band bottom. It takes more than one electron at once (negative U), and there the charge 0 lies 0.18 eV higher.", "Counting from the valence-band top, the study from r²SCAN's energies, in HSE06's gap of 3.38 eV on r²SCAN's structure, has (+1/−1) at 2.69 eV.", "At a charge of +1, it has 6 O at 1.83 to 1.89 Å, where Ti had 6 O at 1.94 to 1.99 Å. At a charge of −1, it has 6 O at 2.04 to 2.09 Å, where Ti had 6 O at 1.94 to 1.99 Å.", "The defect's own relaxation in HSE06 gained 0.02 eV at +1, 0.07 eV at 0 and 0.04 eV at −1.", "The following capture's numbers are only for information, and aren't settled, since one of its two states isn't counted as stable. At a charge of −1 the defect can capture a hole from the valence-band top, which frees 2.69 eV. Of that relaxation, 0.27 eV is the correction for the cell's size, mostly for the ions' polarisation beyond it. The motion and its forces are only those within the cell. By the forces that set off that motion, the phonons' mean energy is 57 meV, and so the Huang–Rhys factor is 27. That makes the band 0.69 eV wide at half its height in the cold, and 0.77 eV at 300 K. The two states' parabolas cross 0.23 eV up, which is the classical barrier to capture without light. Any error in HSE06's gap passes into these energies. This capture is at the level (0/−1), 2.69 eV above the valence-band top and 0.73 eV below the conduction-band bottom. That isn't among the levels above, since the state at a charge of 0 misses being stable by 0.18 eV where it comes nearest. In that state, with one unpaired electron and 77% of the atoms' spin on one Ti, it has 6 O at 1.82 to 1.90 Å, where Ti had 6 O at 1.94 to 1.99 Å.", "In such a compound of Ti, HSE06's gap may be too wide as well as too narrow, and the levels' depths err with it."], "on DD-RSH-CAM": ["Our DFT code then relaxed the perfect cell and four of the defect's structures in DD-RSH-CAM, on the same lattice. The perfect cell's atoms moved by up to 0.02 Å, which gained 0.12 eV, and the defect's structures were given the same moves beforehand. The valence-band top and the gap of 4.12 eV are DD-RSH-CAM's by our DFT code for the crystal's own cell, whose atoms were relaxed likewise, but on a k-mesh and with its symmetry kept. That widened the gap by 0.07 eV. DD-RSH-CAM's share of exact exchange falls from 100% at short range to 14% at long range, which is the inverse of the crystal's electronic permittivity, and is half way between at 0.3 Å. Where a band edge is made of d levels whose shell isn't full, DD-RSH-CAM's gap can be far too wide: by 1 to 3 eV in the monoxides from MnO to NiO (Liu et al., 2020, J. Phys.: Condens. Matter 32, 015502). In our tests it is 0.7 eV too wide in TiO₂, whose shell is empty, and in LiCoO₂, whose cobalt has no moment, it is 6.5 eV where HSE06 gives 4.2.", "At each structure's end our DFT code searched for a lower electronic state, with the net spin free. The atoms were held in that search, so it can miss a state that is lower only once they have moved. For the states that count it found none more than 0.03 eV lower.", "With r²SCAN, VASP also relaxed the states that are stable or nearly so in a larger supercell, of 192 atoms whose images lie 13.0 Å apart, and corrected them likewise. That changed their energies by +0.02 eV at +1, +0.01 eV at 0 and +0.03 eV at −1. DD-RSH-CAM wasn't run in that cell, and its energies at those charges are given the same changes. Any other charge takes the change of the nearest one that was repeated without a trapped carrier. Where its own electron is spread and not trapped, that state takes the change of the one without it.", "As the Fermi level rises through the gap, the defect's charge goes from +1 to 0, then −1. (+1/0) lies 3.25 eV above the valence-band top and 0.86 eV below the conduction-band bottom. (0/−1) lies 3.29 eV above the valence-band top and 0.83 eV below the conduction-band bottom.", "Counting from the valence-band top, the study from r²SCAN's energies, in HSE06's gap of 3.4 eV, has (+1/−1) at 2.69 eV. That puts (+1/−1) 0.68 eV below HSE06's conduction-band bottom.", "At a charge of +1, it has 6 O at 1.83 to 1.89 Å, where Ti had 6 O at 1.94 to 2.00 Å. At a charge of 0, with one unpaired electron and 83% of the atoms' spin on one Ti, it has 6 O at 1.82 to 1.91 Å, where Ti had 6 O at 1.94 to 2.00 Å. At a charge of −1, it has 6 O at 2.04 to 2.11 Å, where Ti had 6 O at 1.94 to 2.00 Å.", "The defect's own relaxation in DD-RSH-CAM gained 0.01 eV at +1, 0.13 eV at 0 and 0.07 eV at −1.", "At a charge of 0 the defect can capture a hole from the valence-band top, which frees 3.25 eV. The atoms then move, by 1.6 amu^½ Å in mass-weighted distance, and give 1.01 eV to phonons, so the emission peaks at 2.24 eV. Of that relaxation, 0.29 eV is the correction for the cell's size, mostly for the ions' polarisation beyond it. The motion and its forces are only those within the cell. By the forces that set off that motion, the phonons' mean energy is 80 meV, and so the Huang–Rhys factor is 13. That makes the band 0.67 eV wide at half its height in the cold, and 0.70 eV at 300 K. The two states' parabolas cross 1.2 eV up, which is the classical barrier to capture without light. Any error in DD-RSH-CAM's gap passes into these energies. Stiff modes rule the phonons' mean energy, so the Huang–Rhys factor is a lower bound. This hybrid's light, as it's calculated here, wasn't checked against measurement.", "The charge 0 is stable by only 0.02 eV, which is within this method's error, so it may not be stable at all."]}, "run_times": ["HSE06 single point, with a search for lower states, in our DFT code (78 atoms): 280 s on 8 vCPUs (AMD EPYC).", "HSE06 relaxation, with a search for lower states, in our DFT code (78 atoms): 139 s on 8 vCPUs (AMD EPYC).", "HSE06 band edges of the host in our DFT code (6 atoms): 11 s on 16 vCPUs (AMD EPYC).", "HSE06 relaxation of the host's own cell in our DFT code (6 atoms): 34 s on 8 vCPUs (Intel Xeon).", "HSE06 band edges of the host in our DFT code (6 atoms): 11 s on 8 vCPUs (AMD EPYC).", "HSE06 relaxation, with a search for lower states, in our DFT code, 4 runs (78 atoms): 16 to 26 s each on one H200.", "DD-RSH-CAM single point, with a search for lower states, in our DFT code (78 atoms): 417 s on 8 vCPUs (AMD EPYC).", "DD-RSH-CAM relaxation, with a search for lower states, in our DFT code (78 atoms): 310 s on 8 vCPUs (AMD EPYC).", "DD-RSH-CAM band edges of the host in our DFT code (6 atoms): 13 s on 16 vCPUs (AMD EPYC).", "DD-RSH-CAM relaxation of the host's own cell in our DFT code (6 atoms): 21 s on 8 vCPUs (AMD EPYC).", "DD-RSH-CAM band edges of the host in our DFT code (6 atoms): 43 s on 8 vCPUs (Intel Xeon).", "DD-RSH-CAM relaxation, with a search for lower states, in our DFT code, 4 runs (78 atoms): 27 to 68 s each on one H200.", "HSE06 single point, with a search for lower states, in our DFT code (78 atoms): 14 s on one H200.", "DD-RSH-CAM single point, with a search for lower states, in our DFT code (78 atoms): 12 s on one H200.", "HSE06 single point of a reference in our DFT code, 2 runs (2 atoms): 37 to 57 s each on 8 vCPUs (AMD EPYC).", "r²SCAN single point, with a search for lower states, in our DFT code, 3 runs (78 atoms): 48 to 69 s each on 8 vCPUs (AMD EPYC, Intel Xeon).", "r²SCAN single point of a reference in our DFT code, 2 runs (2 atoms): 6 s each on 8 vCPUs (AMD EPYC)."]}